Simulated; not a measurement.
{"formula": "K3Na2AlF9", "space_group": "P-3m1", "property": "band gap", "method": {"name": "HSE06, without phonons or spin–orbit coupling", "program": "The DFT code, with its own PAW data", "known_error": "We have no test on such magnets, and in our tests on 44 magnetic insulators of 3d metals HSE06 missed the measured gap by 0.7 eV on average."}, "notes": ["The remaining notes are on the crystal's structure and ground state.", "r²SCAN can give a metal moments that are too large, or that the real one lacks, and can choose the wrong order."], "caution": "The crystal's structure or ground state is in some doubt; see the notes after the results.", "structure": {"cell": {"a": 5.718, "c": 7.389}, "sites": [["K", "1a", 0, 0, 0], ["K", "2d", "1/3", "2/3", 0.3292], ["Na", "2d", "1/3", "2/3", 0.8014], ["Al", "1b", 0, 0, 0.5], ["F", "3e", 0.5, 0, 0], ["F", "6i", 0.149, 0.851, 0.6413]], "relaxed_in": "r²SCAN", "starting_structure": "a calculated one from the Alexandria database"}, "values": {"band_gap_eV": 0.24, "gap_type": null, "least_direct_gap_eV": null, "sizes_of_the_largest_moments_within_atomic_spheres_μB": {"F": 0.35}}, "ground_state": {"method": "r²SCAN", "program": "dft", "energy_above_hull_meV_per_atom": 44, "band_gap_eV": 0.0, "magnetic_order": "ferromagnetic", "kind_of_order_is_decided_in_this_method": false}, "notes_on_the_results": {"notes": ["By itself the majority spin has a gap of 9.35 eV, and the minority spin one of 0.24.", "The band edges were sought over the whole zone, but the least direct gap wasn't.", "HSE06's state is the lowest that the DFT code found in a search among other orbitals, spin states and valences, in the ground state's cell and magnetic order.", "It lies 1.1 meV per atom below the state that HSE06 reaches without a search, which has no gap.", "So the result hangs on a very small difference in energy.", "Its orbitals appear to be complex ones, which carry currents even without spin–orbit coupling, since the DFT code gave up the symmetry between k and −k for them.", "Exact exchange can favour those in a structure that is held symmetric, whereas a distortion might favour real orbitals, with another gap.", "The search can miss a lower state, and doesn't try orders of the charges or orbitals that need a larger cell.", "The gap is from a k-mesh of 100 points, and changes by under 1% on one of 294.", "The remaining notes are on the crystal's structure and ground state.", "The magnetic order is undecided, since the lowest states are too close to rank with confidence.", "The ground state's Fermi level lies about 0.2 eV below a gap of about 7.7 eV, with 1 hole between them for every 15 atoms. The crystal's carriers and moments are those of holes in its anions' p bands. A functional without exact exchange spreads such holes too far, and so can a hybrid on the same symmetric structure. A real crystal would probably trap them, on single anions or in bonds between two, and not be a magnetic metal."]}, "run_times": {"this_property": ["HSE06 single point (15 atoms, 100 k-points, spin-polarised): 38 s on 16 vCPUs (Intel Xeon).", "HSE06 search for a lower state of the electrons (15 atoms, 100 k-points, spin-polarised): 6.2 min on 16 vCPUs (Intel Xeon).", "HSE06 single point with a search for the band edges (15 atoms, 100 k-points, spin-polarised): 3.5 min on 16 vCPUs (Intel Xeon).", "HSE06 single point with a search for the band edges, on a denser k-mesh (15 atoms, 294 k-points, spin-polarised): 5.3 min on 16 vCPUs (Intel Xeon).", "Together these used 4.2 vCPU-hours."]}}